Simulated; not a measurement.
{"title": "CH₃F breaking its C–F bond, on bare RuO₂(110)", "sort": "an etchant's dissociation", "process": "chemical etching, by neutral molecules or atoms in a vacuum, with no ions, light or solvent", "equation": "the surface + CH₃F(g) → CH₃ (on 1 Ru) + F (on 1 Ru)", "notation": "A star marks an atom that is bound to the rest of the solid, a dot a dangling bond, and (g) one molecule or atom in the gas.", "surface": "bare RuO₂(110).", "molecules": ["CH₃F, fluoromethane"], "series": [{"series": "A molecule breaks one of its bonds on a bare surface (the surface: bare RuO₂(110))", "what_changes": "the etchant", "here": "CH₃F"}, {"series": "A molecule breaks one of its bonds on a bare surface (the etchant: CH₃F)", "what_changes": "the surface and its site", "here": "bare RuO₂(110)"}], "method": {"slab": "The slab was cut from the bulk crystal, with 3 trilayers. The lowest is held at the bulk's places. For this record DFT relaxed all but the 36 held atoms of the slab's 108 (Ru₃₆O₇₂), in a periodic cell of 11.25 by 11.25 Å at 112° (1.18 nm²) that is 25 Å high.", "dft": "Plane-wave PAW DFT, with a cutoff of 570 eV (around which the plane waves fade out), a 3×3 mesh of k-points centred on Γ, Gaussian smearing of 0.2 eV and a dipole correction. Each gas is one molecule in a box, at the same cutoff. Structures were converged on r²SCAN+rVV10's own forces, to 0.03 eV/Å unless a doubt says otherwise, by our optimiser, in which a learned potential only chooses the next point. Each energy is then a single point with a search for lower electronic states, magnetic ones included. That search keeps the metal's magnetic order. The values on a finer k-mesh are single points on the same structures.", "search": "Paths were searched with the potential PET-MAD (PET-MAD-S 1.6, learned from r²SCAN without spin), with D3(BJ) added. From 3 choices of reacting atoms it relaxed 107 poses with the bonds half made, tried to climb from 19 of them to saddles, and drove the bonds from 10 other starts, and found 26 paths, repeats included. The choices were of these sorts: with only F drawn to Ru; with F drawn to Ru and C to O; with F drawn to Ru and C to Ru. 7 of the lowest paths were then tried in DFT. The record gives one that runs downhill from the gas if there is one, and otherwise the lowest, preferring those without side reactions. Each saddle has a negative curvature in DFT, and was followed down on both sides. A lower path, or another reaction altogether, may exist. Any barrier between the gas and the path's start wasn't searched for in DFT. Beside those counts, a second search from 34 new starts, with another learned potential, offered DFT two further paths. The path that is given came from it. The lowest product was sought from poses of the whole gas, and then by 390 relaxations in another learned potential, with the fragments set down at random sites or as in like cases' products. DFT relaxed 3 of the forms that those searches gave. The times that are listed leave out those searches' runs on the potentials.", "zero_point_terms": "They are harmonic, from the vibrations of 15 atoms at and around the reacting bonds, with all the others held.", "warnings": "The optimiser's points go through the program's interface for dynamics, which can warn of a trajectory's energy whenever the search jumps to an unrelated structure. A real change of electronic state at a given structure shows against its single point, and is then listed as a doubt."}, "known_errors": ["This sort of step hasn't been checked against measurements. Where 17 saddles from the same search were set against experiments, mostly for small molecules on silicon and metals, r²SCAN+rVV10's energy from the gas was off by 0.38 eV on average (70% of their mean size), and too low in 16. In a related check of 14 measured bonds of H, O, Cl and I atoms to metals, r²SCAN+rVV10 overbound by a mean 12% (28% in the four with a halogen), where RPBE erred by 5%.", "In a random 44 steps with a whole barrier, a harder search from another seed moved that by a mean 0.04 eV (3%), and lowered no highest saddle by over 0.05 eV, but in two it found only a barrier 0.3 or 0.5 eV (5 or 48%) higher. Of eight with a partial or stray path, it lowered one by 1.05 eV (75% of those barriers' mean). Of 11 with no barrier, it gave a saddle in one. ", "Energies are electronic ones, extrapolated to no smearing, with no zero-point, thermal or entropy terms and no spin–orbit coupling. They hold for this slab and coverage, and the slab's size wasn't varied for this case."], "reacting_bonds": {"mechanism_searched": "One C–F bond parts. The halves were drawn towards open atoms of the surface, but are free to end anywhere, or to part further.", "site_and_mechanism": "with F drawn to Ru and C to Ru", "bonds_to_break": ["F113–C109"], "pairs_that_the_search_drew_together": ["Ru79–F113", "Ru80–C109"]}, "outcome": "One saddle was found on the path. The lowest product found with no other bond of the gas parted is CH₃ (on 1 O) + F (on 1 Ru).", "values": [{"quantity": "barrier", "definition": "The energy of the saddle less that of the path's start.", "eV": {"r²SCAN+rVV10": 1.41, "rev-vdW-DF2": 1.4, "RPBE": 1.42, "r²SCAN+rVV10 on a finer k-mesh": 1.41}, "agreement": "The slab's 2 methods with dispersion span 0.01 eV, or 1% of r²SCAN+rVV10's value.", "zero_point_term_to_add_eV": {"r²SCAN+rVV10": -0.16}}, {"quantity": "saddle's energy from the gas", "definition": "The energy of the saddle less that of the reactants apart. It's negative where the saddle lies below the gas's level.", "eV": {"r²SCAN+rVV10": 0.48, "rev-vdW-DF2": 0.65, "RPBE": 1.31, "r²SCAN+rVV10 on a finer k-mesh": 0.48}, "zero_point_term_to_add_eV": {"r²SCAN+rVV10": -0.09}}, {"quantity": "reverse barrier", "definition": "The energy of the saddle less that of the path's end.", "eV": {"r²SCAN+rVV10": 1.45, "rev-vdW-DF2": 1.39, "RPBE": 1.32, "r²SCAN+rVV10 on a finer k-mesh": 1.45}, "agreement": "The slab's 2 methods with dispersion span 0.06 eV, or 4% of r²SCAN+rVV10's value.", "zero_point_term_to_add_eV": {"r²SCAN+rVV10": -0.06}}, {"quantity": "adsorption energy", "definition": "The energy of the path's start less that of the reactants apart. It's negative where the gas binds, before it reacts. Only places near the reacting sites were searched.", "eV": {"r²SCAN+rVV10": -0.93, "rev-vdW-DF2": -0.75, "RPBE": -0.11, "r²SCAN+rVV10 on a finer k-mesh": -0.93}, "zero_point_term_to_add_eV": {"r²SCAN+rVV10": 0.07}}, {"quantity": "reaction energy", "definition": "The energy of the path's end less that of the reactants apart. It's negative where the step releases energy. The product is the minimum in which this path ends, and may not be the lowest.", "eV": {"r²SCAN+rVV10": -0.97, "rev-vdW-DF2": -0.74, "RPBE": -0.01, "r²SCAN+rVV10 on a finer k-mesh": -0.97}, "zero_point_term_to_add_eV": {"r²SCAN+rVV10": -0.03}}, {"quantity": "reaction energy to the lowest product found", "definition": "The energy of the same bond's splitting, to the lowest product of a separate search over sites and conformers, which a learned potential proposed and DFT relaxed. No path to that product was calculated. This case's series take this value. In it C109 is bonded to H111, H112, H110 and O103; F113 is bonded to Ru79.", "eV": {"r²SCAN+rVV10": -1.98, "rev-vdW-DF2": -1.72, "RPBE": -1.01, "r²SCAN+rVV10 on a finer k-mesh": -1.97}}], "rate_constants": {"about": "log₁₀ of rates in s⁻¹ over one saddle at one site, by harmonic transition-state theory. Each takes its method's energies, and r²SCAN+rVV10's quantum vibrations of the atoms that the zero-point terms cover, with those under 50 cm⁻¹ raised to that. The spread is that of the methods with dispersion. It isn't the whole error, since tunnelling, other paths, anharmonic motion and the other atoms' entropy are left out. None is given where a barrier is too low for the theory, or from a molecule that the method binds by under 3kT. They haven't been checked against measurements, and aren't rates of growth or etching.", "tables": [{"of": "From the gas over the saddle. It's for a free site and an ideal gas at 1 Torr, and holds while adsorbed molecules mostly desorb again. None is given where they would mostly fill the site.", "rates": [{"celsius": 250, "log10_per_second": {"r²SCAN+rVV10": -1.6, "rev-vdW-DF2": -3.3, "RPBE": -9.6}, "spread_in_decades": 1.7}, {"celsius": 600, "log10_per_second": {"r²SCAN+rVV10": 0.4, "rev-vdW-DF2": -0.6, "RPBE": -4.4}, "spread_in_decades": 1.0}]}, {"of": "From the path's start over the saddle. The molecule can desorb instead, so this doesn't rank gases by how readily they react.", "rates": [{"celsius": 25, "log10_per_second": {"r²SCAN+rVV10": -8.6, "rev-vdW-DF2": -8.5, "RPBE": null}, "spread_in_decades": 0.1}, {"celsius": 250, "log10_per_second": {"r²SCAN+rVV10": 0.8, "rev-vdW-DF2": 0.9, "RPBE": null}, "spread_in_decades": 0.1}, {"celsius": 600, "log10_per_second": {"r²SCAN+rVV10": 5.9, "rev-vdW-DF2": 6.0, "RPBE": null}, "spread_in_decades": 0.1}]}, {"of": "Backwards from the path's end over the saddle.", "rates": [{"celsius": 25, "log10_per_second": {"r²SCAN+rVV10": -10.8, "rev-vdW-DF2": -9.8, "RPBE": -8.7}, "spread_in_decades": 1.0}, {"celsius": 250, "log10_per_second": {"r²SCAN+rVV10": -0.4, "rev-vdW-DF2": 0.1, "RPBE": 0.8}, "spread_in_decades": 0.5}, {"celsius": 600, "log10_per_second": {"r²SCAN+rVV10": 5.1, "rev-vdW-DF2": 5.5, "RPBE": 5.9}, "spread_in_decades": 0.4}]}]}, "notes": ["In rev-vdW-DF2 the atoms' moments differ much from r²SCAN+rVV10's in the surface before the step, the path's start, the saddle and the path's end.", "In RPBE the atoms' moments differ much from r²SCAN+rVV10's in the surface before the step, the path's start, the saddle and the path's end."], "states": {"about": "All of these are r²SCAN+rVV10's, unless a key names another method. An atom's number is its place in the cell, and a bonded neighbour is any atom within about 1.3 times the sum of the covalent radii, which at a saddle can be a mere contact. Energies count from the surface before the step, with any arriving gas far away. An imaginary wavenumber is from DFT's curvature along a direction that the optimiser's model gave, so its size is a lower limit. Stiff vibrations are the harmonic ones above 1300 cm⁻¹, of the atoms around the reacting bonds alone. Atoms' moments are Hirshfeld's. Where a molecule has no bound empty level, its LUMO is a state of its box. A d band's centre is taken from 10 eV below the Fermi level to 5 eV above. The dipole is the whole cell's, and is positive where its positive end is on top.", "in_order": [{"state": "the surface before the step", "is": "a minimum", "bonded_neighbours_Å": {"Ru79": "O67 1.85, O101 1.97, O93 1.97, O100 1.97, O91 1.97", "Ru80": "O68 1.85, O102 1.97, O91 1.97, O101 1.97, O92 1.97"}, "bader_charges_e": {"Ru79": 1.74, "Ru80": 1.74}, "moments_muB": {"cell": 10.12, "Ru79": -0.88, "Ru80": -0.88}, "work_function_eV": 5.67, "d_band_centres_from_the_fermi_level_eV": {"Ru79": -1.42, "Ru80": -1.42}, "cell's_moment_by_method_muB": {"r²SCAN+rVV10": 10.1, "rev-vdW-DF2": 6.4, "RPBE": 7.6}, "dipole_e_Å": 0.07}, {"state": "the arriving gas", "is": "a molecule of CH₃F", "lengths_Å": {"F113–C109": 1.39}, "stiff_vibrations_per_cm": [1481, 1491, 1491, 3025, 3110, 3112], "bonded_neighbours_Å": {"C109": "H111 1.09, H112 1.09, H110 1.09, F113 1.39", "F113": "C109 1.39"}, "bader_charges_e": {"C109": 0.62, "F113": -0.67}, "homo_lumo_gap_eV": {"r²SCAN+rVV10": 8.36}}, {"state": "the path's start", "is": "a minimum", "energy_eV": -0.93, "lengths_Å": {"F113–C109": 1.43, "Ru79–F113": 2.19, "Ru80–C109": 3.65}, "stiff_vibrations_per_cm": [1458, 1478, 1485, 3047, 3154, 3173], "bonded_neighbours_Å": {"Ru79": "O67 1.87, O100 1.98, O93 1.98, O91 1.98, O101 1.98, F113 2.19", "Ru80": "O68 1.85, O101 1.97, O91 1.97, O102 1.97, O92 1.97", "C109": "H111 1.09, H110 1.09, H112 1.09, F113 1.43", "F113": "C109 1.43, Ru79 2.19"}, "bader_charges_e": {"Ru79": 1.79, "Ru80": 1.72, "C109": 0.49, "F113": -0.65, "sum over the atoms from the gas": 0.05}, "moments_muB": {"cell": 10.11, "Ru79": -0.83, "Ru80": -0.87, "C109": 0.0, "F113": -0.01}, "work_function_eV": 5.07, "dipole_e_Å": 0.47}, {"state": "the saddle", "is": "a saddle", "energy_eV": 0.48, "lengths_Å": {"F113–C109": 2.2, "Ru79–F113": 1.92, "Ru80–C109": 3.22}, "imaginary_wavenumber_per_cm": 262, "stiff_vibrations_per_cm": [1415, 1425, 3068, 3245, 3289], "bonded_neighbours_Å": {"Ru79": "F113 1.92, O67 1.92, O91 1.97, O101 1.97, O100 1.99, O93 1.99", "Ru80": "O68 1.85, O101 1.97, O91 1.97, O92 1.97, O102 1.97", "C109": "H111 1.08, H110 1.08, H112 1.08", "F113": "Ru79 1.92"}, "bader_charges_e": {"Ru79": 1.92, "Ru80": 1.74, "C109": 0.0, "F113": -0.58, "sum over the atoms from the gas": -0.3}, "moments_muB": {"cell": 10.49, "Ru79": -1.03, "Ru80": -0.89, "C109": 0.49, "F113": -0.09}, "work_function_eV": 5.54, "dipole_e_Å": 0.16}, {"state": "the path's end", "is": "a minimum", "energy_eV": -0.97, "lengths_Å": {"F113–C109": 3.18, "Ru79–F113": 1.88, "Ru80–C109": 2.06}, "stiff_vibrations_per_cm": [1407, 1427, 3022, 3132, 3137], "bonded_neighbours_Å": {"Ru79": "F113 1.88, O67 1.93, O93 1.99, O100 1.99, O91 1.99, O101 1.99", "Ru80": "O101 1.96, O91 1.96, O102 1.98, O92 1.98, O68 2.10, C109 2.06", "C109": "H111 1.09, H112 1.09, H110 1.09, Ru80 2.06", "F113": "Ru79 1.88"}, "bader_charges_e": {"Ru79": 1.99, "Ru80": 1.77, "C109": -0.23, "F113": -0.59, "sum over the atoms from the gas": -0.68}, "moments_muB": {"cell": 9.15, "Ru79": -1.21, "Ru80": -1.43, "C109": -0.01, "F113": -0.15}, "work_function_eV": 6.16, "dipole_e_Å": -0.24}]}, "structures": {"about": "Positions in Å of the reacting groups and the atoms that hold them, with the vacuum along +z. The minima and saddles are r²SCAN+rVV10's. The slab is periodic in its plane, so two bonded atoms may be printed a cell apart.", "the path's start": "O67 7.89 6.10 11.59; O68 10.46 4.36 11.55; Ru79 7.88 6.10 13.46; Ru80 10.46 4.35 13.40; O91 9.86 6.22 13.59; O92 12.42 4.48 13.61; O93 7.27 7.98 13.58; O100 5.91 5.98 13.58; O101 8.50 4.22 13.59; O102 11.07 2.49 13.61; C109 8.80 5.47 16.46; H110 8.73 4.41 16.23; H111 8.52 5.67 17.49; H112 9.77 5.90 16.21; F113 7.83 6.14 15.65", "the saddle": "O67 7.87 6.11 11.60; O68 10.46 4.35 11.55; Ru79 7.90 6.09 13.53; Ru80 10.46 4.35 13.40; O91 9.87 6.22 13.55; O92 12.42 4.48 13.61; O93 7.27 7.98 13.59; O100 5.91 5.97 13.59; O101 8.51 4.21 13.56; O102 11.07 2.49 13.61; C109 9.58 4.94 16.44; H110 9.34 3.95 16.09; H111 9.09 5.31 17.33; H112 10.43 5.50 16.06; F113 7.96 6.05 15.44", "the path's end": "O67 7.89 6.09 11.62; O68 10.46 4.35 11.57; Ru79 7.88 6.10 13.55; Ru80 10.45 4.36 13.67; O91 9.87 6.24 13.61; O92 12.42 4.49 13.64; O93 7.27 7.99 13.56; O100 5.90 5.97 13.56; O101 8.49 4.20 13.61; O102 11.06 2.48 13.64; C109 10.45 4.36 15.73; H110 10.36 3.32 16.06; H111 9.60 4.95 16.06; H112 11.39 4.80 16.07; F113 7.84 6.13 15.43"}, "notes_on_the_results": {"doubts": ["This slab's lowest state is magnetic in r²SCAN+rVV10, and more weakly so in RPBE, which wasn't checked against a measurement."]}, "run_times": ["search for the step's paths with the learned potential PET-MAD and D3(BJ) (113 atoms): 1,955 s on 16 vCPUs (AMD EPYC).", "starts for a second search with the learned potential PET-MAD and D3(BJ) (113 atoms): 303 s on 8 vCPUs (AMD EPYC).", "searches for saddles and their ends with a learned potential, and not DFT (113 atoms): 69 s on one shared H100.", "single points on a second search's paths with the learned potential PET-MAD and D3(BJ) (113 atoms): 86 s on 4 vCPUs (AMD EPYC).", "r²SCAN+rVV10 relaxation, with the learned potential PET-MAD choosing the steps, 6 runs (108 to 113 atoms): 668 to 1,608 s each on 32 vCPUs (AMD EPYC, AMD EPYC 9755, Intel Xeon).", "r²SCAN+rVV10 single point, with a search for lower electronic states, 9 runs (108 to 113 atoms): 399 to 1,509 s each on 32 vCPUs (AMD EPYC, AMD EPYC 9755, Intel Xeon, Intel Xeon 6975P-C).", "r²SCAN+rVV10 relaxation of a molecule in the DFT code, with the learned potential PET-MAD choosing the steps (5 atoms): 12 s on 8 vCPUs (AMD EPYC).", "r²SCAN+rVV10 single point of a molecule in the DFT code, with a search for lower electronic states, 2 runs (5 atoms): 22 to 68 s each on 8 vCPUs (AMD EPYC, Intel Xeon).", "r²SCAN+rVV10 search for saddles and their ends in the DFT code, with the learned potential PET-MAD choosing the steps (113 atoms): 9,876 s on 32 vCPUs (AMD EPYC).", "rev-vdW-DF2 single point, with a search for lower electronic states, 2 runs (108 to 113 atoms): 358 to 475 s each on 32 vCPUs (AMD EPYC, AMD EPYC 9755).", "RPBE single point, with a search for lower electronic states, 2 runs (108 to 113 atoms): 225 to 427 s each on 32 vCPUs (AMD EPYC, Intel Xeon 6975P-C).", "r²SCAN+rVV10 single point, with a search for lower electronic states, 2 runs (108 to 113 atoms): 999 to 1,121 s each on 60 vCPUs (AMD EPYC, Intel Xeon).", "rev-vdW-DF2 single point of a molecule in the DFT code, with a search for lower electronic states (5 atoms): 15 s on 8 vCPUs (AMD EPYC).", "RPBE single point of a molecule in the DFT code, with a search for lower electronic states (5 atoms): 9 s on 8 vCPUs (AMD EPYC).", "rev-vdW-DF2 single points on 3 structures in the DFT code, with a search for lower electronic states (113 atoms): 925 s on 32 vCPUs (AMD EPYC).", "RPBE single points on 3 structures in the DFT code, with a search for lower electronic states (113 atoms): 839 s on 32 vCPUs (AMD EPYC).", "r²SCAN+rVV10 single points on 3 structures in the DFT code, with a search for lower electronic states (113 atoms): 4,445 s on 60 vCPUs (Intel Xeon).", "r²SCAN+rVV10 force constants by finite differences in the DFT code, 4 runs (108 to 113 atoms): 4,203 to 7,360 s each on 32 vCPUs (AMD EPYC, Intel Xeon).", "r²SCAN+rVV10 force constants by finite differences in the DFT code (5 atoms): 70 s on 8 vCPUs (AMD EPYC)."]}